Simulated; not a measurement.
{"formula": "AgScSe2", "space_group": "P-3m1", "property": "infrared spectrum", "method": {"name": "r²SCAN, from the harmonic vibrations at Γ and the Born charges", "program": "dft", "known_error": "In our tests of r²SCAN on 200 measured infrared and Raman lines of 41 crystals, half of the frequencies were within 1.6% and nine in ten within 7%, soft ones worst, but no intensity was compared with a measurement."}, "notes": ["By symmetry, the optical modes are A1g + Eg, seen in Raman spectra alone; and 2A2u + 2Eu, seen in infrared spectra alone.", "The lines are at their harmonic, transverse frequencies. Stability away from Γ wasn't calculated. Intensities are areas, averaged over directions and for a mole of the formula as it's written. A relative one has the largest as 100, and is null where symmetry forbids the line. Brackets give the direction of the field that is absorbed. Only the main shares of the kinetic energy are given. A line with no motion named may still stretch bonds.", "The remaining notes are on the crystal's structure and ground state.", "r²SCAN puts Cu's and Ag's filled d levels too high, so such a compound's gap is typically 0.6 to 1.1 eV too narrow, and can close."], "structure": {"cell": {"a": 3.896, "c": 6.626}, "sites": [["Ag", "1a", 0, 0, 0], ["Sc", "1b", 0, 0, 0.5], ["Se", "2d", "1/3", "2/3", 0.2683]], "relaxed_in": "r²SCAN", "starting_structure": "a calculated one from the Materials Project"}, "values": {"infrared_active_lines": 4, "strongest_line_cm-1": 175, "its_intensity_km_per_mol": 1322, "total_intensity_km_per_mol": 1706, "highest_polar_longitudinal_frequency_cm-1": 297, "lines": [{"frequency_cm-1": 50, "symmetry": "Eu (⊥ c)", "relative_intensity": 3, "raman_active": false, "kinetic_energy": "Ag 65%, Se 24%", "motion": "stretches Ag–Se"}, {"frequency_cm-1": 99, "symmetry": "A2u (∥ c)", "relative_intensity": 5, "raman_active": false, "kinetic_energy": "Ag 64%, Se 33%", "motion": "stretches Ag–Se"}, {"frequency_cm-1": 130, "symmetry": "Eg", "relative_intensity": null, "raman_active": true, "kinetic_energy": "Se 100%"}, {"frequency_cm-1": 175, "symmetry": "Eu (⊥ c)", "relative_intensity": 100, "raman_active": false, "kinetic_energy": "Sc 75%, Se 25%", "motion": "stretches Sc–Se"}, {"frequency_cm-1": 177, "symmetry": "A1g", "relative_intensity": null, "raman_active": true, "kinetic_energy": "Se 100%"}, {"frequency_cm-1": 266, "symmetry": "A2u (∥ c)", "relative_intensity": 21, "raman_active": false, "kinetic_energy": "Sc 83%, Se 16%", "motion": "stretches Sc–Se"}]}, "ground_state": {"method": "r²SCAN", "program": "dft", "energy_above_hull_meV_per_atom": 0, "magnetic_order": "none"}, "notes_on_the_results": {"notes": ["The Born charges, as means over directions and each element's atoms, are 1.58 for Ag, 3.97 for Sc and −2.78 for Se."]}, "run_times": {"this_property": ["r²SCAN DFPT Γ-point phonons, permittivity and Born charges with their ground state (4 atoms, 196 k-points, 600-point k-mesh for the field's response in a reduced basis): 2.5 min on 4 vCPUs (AMD EPYC)."]}}